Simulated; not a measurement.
{"reaction": "[Sc(NO₃)(H₂O)₅]²⁺ ⇌ [Sc(NO₃)(OH)(H₂O)₄]⁺ + H⁺", "what": "Loss of a proton from Sc(III) with 1 × nitrate, at a net charge of +2", "ligand": {"name": "nitrate", "as_a_neutral_molecule": "HNO₃", "SMILES_without_its_movable_protons,_and_with_its_donors_numbered": "[O-:1][N+]([O-:2])=[O:3]"}, "about": "An equilibrium in water at 25 °C and infinite dilution, of the sort that decides what wet etches, cleans and polishes dissolve and keep in solution. A complex here has one central atom, and is given in its lowest form found, with whatever number of bound waters that has. Ions and ligands are crossed to fill series, so many of these species would really precipitate, polymerise or react further, or form too slowly to be seen, and none of that is considered.", "series": ["Loss of a proton from M(III) with 1 × nitrate, at a net charge of +2", "Loss of a proton from Sc(III) with 1 × L, at a net charge of +2", "Loss of a proton from Sc(III) with n × nitrate, at a net charge of +3 − n", "Loss of a proton from Sc(III) with 1 × nitrate, at a net charge of q"], "method": {"solvent": "There are two models of the water, both inside a continuum. The fuller one gives each solute 12 explicit outer waters, beyond any that are bound to its centre. The other has no outer waters. The continuum has no hydrogen bonds, and hydrates small or highly charged ions too weakly, so without outer waters a reaction that neutralises charge is often too favourable by many powers of ten.", "structures": "The learned potential OrbMol-v2, with a cheap continuum and corrections from DFT, searched the number of bound waters, the donors, the protons' places, the shape and the conformation. The lowest forms were then relaxed in B3LYP-D4 by PySCF, in C-PCM water with SMD's radii, with def2-SVP on H to F, def2-TZVP on heavier atoms (less the main groups' f functions), and diffuse functions on N, chalcogens and halogens. They were ranked by their free energy in ωB97M-V, the main method, less 8 kJ/mol for each bound water, which is our estimate of its gain from outer waters. The lowest was given outer waters, as were any close second and any likely form with one or two more bound waters, which may last only among outer ones. The lowest of those was then taken, by that method and the potential's vibrations, or by DFT's own where those were in doubt. It's used in every method. The model with no outer waters uses the form from which that cluster was begun, which needn't be its own lowest. Except under its clusters, a species is described below as it is with no outer waters.", "outer_waters": "The learned potential searched about 250 arrangements of the outer waters on that form, and B3LYP-D4 relaxed the whole of the likeliest cluster in which the solute keeps its protons and ligands. Its vibrations are from one-sided differences of DFT's forces, less the potential's estimate of their anharmonic error. A solute X has the chemical potential of X(H₂O)₁₂, less that of (H₂O)₁₂ at a twelfth of the liquid's concentration. One minimum so stands for the liquid's many arrangements. Bound waters may come off as it relaxes, which leaves more than 12 outer ones, and those further ones are subtracted at water's own chemical potential. The solute's conformation isn't searched again among the waters, so it may keep an inner hydrogen bond that they would really open. A free ligand, or an ion with only water's ligands, usually has the mean of two or three independent searches. Any CCSD(T) value with outer waters is ωB97M-V's, plus what CCSD(T) changes in the reaction without them, in which each proton is for this counted as H₃O⁺ less H₂O. There is none if a species has another form among the waters.", "free_energies": "All methods share the terms for nuclear motion: a rigid rotor with B3LYP-D4's unscaled harmonic vibrations, from differences of its forces, with Grimme's free-rotor entropy for modes under about 100 cm⁻¹. Small imaginary wavenumbers, which waters' nearly free turns often give, count as real. The terms include the spin's multiplicity and the symmetry number, which for a complex and its clusters is that of its donors on the nearest ideal polyhedron, halved if it's chiral and its ligand isn't. A linear complex has the whole molecule's, if that is larger. Other forms, conformers and orbital degeneracy aren't counted. Solutes are at 1 mol/L, and water is the pure liquid.", "energies": "Final energies are single points by PySCF, in the def2-TZVPD basis with density fitting, in SMD's continuum of water at 25 °C, with SMD18's radii for Br and I and at least 2 Å for each metal. Elements past Kr have def2's scalar-relativistic core potentials, and there is no other relativity, no spin–orbit coupling and no counterpoise correction. The second continuum is C-PCM, with 1.2 times the van der Waals radii (1.32 Å for H, and at least 2.4 Å for metals) and no surface tensions. The values in a vacuum are on the same structures. There most ions with two or more negative charges don't bind their last electrons, which only the basis holds in. CCSD(T) is a composite estimate of its basis limit in a vacuum, with ωB97M-V's solvation energy added: Hartree–Fock in quadruple zeta, MP2's correlation extrapolated from triple and quadruple zeta (both by PySCF), and Psi4's DLPNO-CCSD(T) less its local MP2 in triple zeta, with its normal cut-offs, but for a tight one on pairs and looser ones on triples. The bases are jun-cc-pV(n+d)Z for H, B to F and Al to Cl, cc-pwCVnZ for the d block, and aug-cc-pwCVnZ less its highest diffuse shell for the heavier p block, with core potentials from Cu on. The d block's outer cores and the heavier p block's d shells are correlated, and other cores are frozen. On 14 small reactions of ours, the local approximation was 0.014 eV (0.6% of their mean size) from canonical CCSD(T) on average, and at most 0.04 eV (3%), and bound every complex a little too weakly.", "water": "With outer waters, a water molecule's chemical potential is the step from (H₂O)₁₂ to (H₂O)₁₃, by the means of about 16 searches of each. Without them, it's that of one molecule in the continuum, at 55.34 mol/L.", "protons": "With outer waters, the proton's chemical potential is calculated, as the step from (H₂O)₁₂ to H⁺(H₂O)₁₂. Without them it isn't calculated: its hydration free energy is −1112.5 kJ/mol, which Tissandier and colleagues derived from measurements (as given by Kelly, Cramer and Truhlar, J. Phys. Chem. B 111, 408).", "properties": "Charges, spins and Wiberg's bond orders are of ωB97M-V's orbitals in SMD, in intrinsic atomic orbitals that are built on the free atoms' Hartree–Fock orbitals. The frontier levels are that calculation's too, where the lowest empty one is often a diffuse state, and the dipole is about the centre of mass.", "tests": "Of 464 species that were searched again with twice the starts, 13 came out over 14 kJ/mol lower with outer waters, which is 2.5 powers of ten in a constant, and 13 as much higher. The largest fall was 25 kJ/mol. Of 925 searches of outer waters on ions that had several, 1 ended over 25 kJ/mol above their middle one, or the lower of two. Such a stray is left out, but wouldn't be noticed in a complex with a ligand, which nearly always has only one. In 189 reactions with no outer waters, ωB97M-V/def2-QZVPPD was 2.9 kJ/mol from the main method on average (4.2% of their free energies' mean size). In 189 reactions with no outer waters, ωB97M-V by Psi4 was 0.9 kJ/mol from the main method on average (1.3% of their free energies' mean size).", "runs": "The runs below include those on rival forms, whose warnings needn't apply to the forms that are used."}, "results": [{"model": "with 12 outer waters", "equation": "[Sc(NO₃)(H₂O)₅]²⁺ ⇌ [Sc(NO₃)(OH)(H₂O)₄]⁺ + H⁺", "known_error": "Against 183 pKa values of complexes and oxoacids that were measured, or follow from measured constants, ωB97M-V's values with 12 outer waters were 1.6 powers of ten off on average (26% of their mean size), with a mean error of −0.3. The other methods' average misses were: PBE0-D3(BJ) 2.2, r²SCAN-D4 2.6, CCSD(T) 2.1 (on 81). Between like-charged cases that differ only in the ion or the ligand, the 1548 changes were off by 55% of their measured mean size, and 90% of the 1221 of a power of ten or more had the right sign. Within one oxidation state, the 563 changes were off by 80% of their measured mean size, and 85% of the 362 of a power of ten or more had the right sign. The check of ωB97M-V, whose marks were 2 powers of ten, 50% and 85%, was missed. For the 27 with this case's charges, the mean error was −0.4, with a standard deviation of 1.6. For the 4 with this ion, the mean error was −0.2. Too few have this ligand to give an error for those.", "scatter": "Independent searches of one solute's outer waters scatter by about 6 kJ/mol, which here is a standard deviation of about 1.4 in the value.", "pKa": {"ωB97M-V": 5.2, "PBE0-D3(BJ)": 4.0, "r²SCAN-D4": 3.2, "CCSD(T)": 6.2}, "agreement": "The 4 methods agree in sign, and span 3.0, or 58% of ωB97M-V's value. They share the structures and the model of the water, whose errors aren't in that spread."}, {"model": "with no outer waters", "equation": "[Sc(NO₃)(H₂O)₅]²⁺ ⇌ [Sc(NO₃)(OH)(H₂O)₄]⁺ + H⁺", "known_error": "Against 184 pKa values of complexes and oxoacids that were measured, or follow from measured constants, ωB97M-V's values with no outer waters were 3.7 powers of ten off on average (61% of their mean size), with a mean error of −1.6. The other methods' average misses were: PBE0-D3(BJ) 3.7, r²SCAN-D4 3.6, LC-ωPBE-D3(BJ) 3.8, CCSD(T) 4.3 (on 98). Between like-charged cases that differ only in the ion or the ligand, the 1583 changes were off by 91% of their measured mean size, and 87% of the 1256 of a power of ten or more had the right sign. Within one oxidation state, the 564 changes were off by 118% of their measured mean size, and 85% of the 363 of a power of ten or more had the right sign. The check of ωB97M-V, whose marks were 2 powers of ten, 50% and 85%, was missed. For the 27 with this case's charges, the mean error was −3.1, with a standard deviation of 2.6. For the 4 with this ion, the mean error was −1.9. Too few have this ligand to give an error for those.", "pKa": {"ωB97M-V": -0.4, "PBE0-D3(BJ)": 1.9, "r²SCAN-D4": 0.3, "LC-ωPBE-D3(BJ)": 2.3, "CCSD(T)": 2.2}, "agreement": "The 5 methods differ in sign, and span 2.7. They share the structures and the model of the water, whose errors aren't in that spread.", "in_another_continuum": {"ωB97M-V in C-PCM": -5.2}}], "free_energy's_parts_kJ_per_mol": {"ωB97M-V energy in a vacuum": 612.4, "ωB97M-V SMD solvation": 548.9, "the protons' cited hydration": -1112.5, "B3LYP-D4 nuclear motion, with spin and symmetry": -51.1, "total with no outer waters": -2.4, "ωB97M-V change to the model with outer waters": 32.3, "total with 12 outer waters": 29.9}, "species": [{"species": "[Sc(NO₃)(H₂O)₅]²⁺", "spin": "singlet", "coordination_number": 7, "shape": "pentagonal bipyramidal", "opposite_each_other": ["H₂O and H₂O", "H₂O and H₂O", "H₂O and O of NO₃", "H₂O and O of NO₃"], "bonds_to_the_centre": [{"donor": "O of NO₃", "B3LYP-D4_lengths_Å": [2.246, 2.254], "ωB97M-V_bond_orders": [0.31, 0.31]}, {"donor": "H₂O", "B3LYP-D4_lengths_Å": [2.135, 2.14, 2.149, 2.149, 2.194], "ωB97M-V_bond_orders": [0.39, 0.39, 0.39, 0.39, 0.33]}], "ωB97M-V_charges_e": {"Sc": 1.51, "NO₃": -0.6, "H₂O, on average": 0.22}, "most_positive_proton": {"on": "O", "ωB97M-V_charge_e": 0.452, "B3LYP-D4_bond_length_Å": 0.972}, "ωB97M-V_levels_eV": {"highest filled": -11.593, "lowest empty": 0.091}, "ωB97M-V_dipole_D": 16.61, "ωB97M-V_SMD_solvation_energy_kJ_per_mol": -952.1, "CCSD_T1_diagnostic": 0.0152, "B3LYP-D4_zero_point_energy_kJ_per_mol": 360.7, "symmetry_number": 2, "searched": {"relaxations by the learned potential": 176, "constitutions ranked by DFT": 14, "forms that DFT began to relax": 9}, "other_forms": [{"form": "[Sc(NO₃)(H₂O)₆]²⁺", "spin": "singlet", "shape": "square antiprismatic", "donors": {"O of NO₃": 2, "H₂O": 6}, "free_energy_above_it_with_no_outer_waters_kJ_per_mol": {"ωB97M-V": 11.7, "PBE0-D3(BJ)": 17.8, "r²SCAN-D4": 9.3, "LC-ωPBE-D3(BJ)": 19.1}}, {"form": "[Sc(NO₃)(H₂O)₇]²⁺", "spin": "singlet", "shape": "square antiprismatic", "donors": {"O of NO₃": 1, "H₂O": 7}, "free_energy_above_it_with_no_outer_waters_kJ_per_mol": {"ωB97M-V": 29.8, "PBE0-D3(BJ)": 36.9, "r²SCAN-D4": 27.7, "LC-ωPBE-D3(BJ)": 41.5}}], "B3LYP-D4_harmonic_wavenumbers_cm⁻¹": "6i 59 71 85 89 97 112 129 136 140 144 156 168 173 177 204 218 228 243 260 262 266 320 357 377 397 406 427 523 534 537 557 573 721 782 793 1094 1296 1556 1564 1566 1574 1576 1581 3732 3734 3735 3743 3744 3808 3811 3813 3827 3827", "B3LYP-D4_atoms_Å": "Sc 0.000 0.000 0.000; O -1.528 -1.657 0.000; N -0.893 -2.383 -0.830; O -1.289 -3.461 -1.203; O 0.200 -1.868 -1.231; O 0.691 1.962 0.696; O 1.822 0.221 -1.118; O -1.515 0.596 1.403; O 1.069 -0.962 1.578; O -1.090 0.950 -1.578; H 1.571 2.028 1.104; H 0.610 2.723 0.095; H 2.389 1.009 -1.120; H 2.172 -0.400 -1.777; H -1.427 1.366 1.988; H -2.232 0.038 1.747; H 1.861 -1.506 1.430; H 0.643 -1.287 2.389; H -2.061 0.984 -1.583; H -0.800 0.902 -2.505", "forms_compared_with_outer_waters": {"about": "Each is from its own search, and as DFT left it. Their free energies are by ωB97M-V and the learned potential's vibrations, and are unsure by about 10 kJ/mol. ", "forms": [{"form": "[Sc(NO₃)(H₂O)₅]²⁺", "spin": "singlet", "shape": "pentagonal bipyramidal", "donors": {"O of NO₃": 2, "H₂O": 5}, "free_energy_kJ_per_mol": 0}, {"form": "[Sc(NO₃)(H₂O)₆]²⁺", "spin": "singlet", "shape": "dodecahedral", "donors": {"O of NO₃": 2, "H₂O": 6}, "free_energy_kJ_per_mol": 7}]}, "its_clusters_with_outer_waters": [{"hydrogen_bonds_given_to_the_outer_waters": 10, "hydrogen_bonds_taken_from_them": 2, "ωB97M-V_charge_on_them_e": 0.79, "B3LYP-D4_bonds_to_the_centre_Å": {"O of NO₃": [2.285, 2.314], "H₂O": [2.121, 2.141, 2.144, 2.148, 2.195]}, "ωB97M-V_chemical_potential_less_that_with_no_outer_waters_kJ_per_mol": -41.9}], "the_first_cluster's_B3LYP-D4_atoms_Å": "Sc 0.000 0.000 0.000; O -1.464 -1.786 -0.142; N -0.913 -2.285 -1.166; O -1.305 -3.306 -1.696; O 0.088 -1.632 -1.597; O 0.464 1.963 0.719; O 1.710 0.500 -1.282; O -1.149 0.081 1.781; O 1.367 -1.177 1.167; O -1.395 0.971 -1.307; H 1.178 2.089 1.396; H 0.415 2.766 0.140; H 2.451 0.944 -0.781; H 2.155 -0.247 -1.770; H -1.537 0.910 2.153; H -1.484 -0.716 2.283; H 2.303 -1.313 0.842; H 1.440 -0.904 2.122; H -1.912 1.716 -0.870; H -0.937 1.392 -2.076; O 5.712 3.053 -0.741; H 5.366 3.743 -1.329; H 6.190 3.541 -0.051; O -1.880 -2.148 3.022; H -1.182 -2.759 2.678; H -1.743 -2.117 3.981; O 3.770 1.359 0.201; H 4.456 1.999 -0.106; H 3.427 1.686 1.062; O 3.881 -1.335 0.298; H 4.560 -1.742 0.857; H 4.041 -0.357 0.316; O 3.130 -1.533 -2.341; H 3.828 -1.235 -2.944; H 3.571 -1.631 -1.466; O 0.015 4.024 -0.958; H 0.519 4.851 -0.974; H 0.182 3.576 -1.819; O 0.347 2.213 -2.990; H 1.024 1.629 -2.580; H 0.496 2.191 -3.947; O -2.526 3.080 -0.160; H -2.466 2.914 0.806; H -1.739 3.626 -0.370; O -2.246 2.424 2.574; H -1.649 3.010 3.066; H -3.057 2.384 3.106; O 1.569 -0.327 3.708; H 2.133 -0.832 4.315; H 0.700 -0.282 4.139; O 2.433 2.015 2.537; H 2.571 2.753 3.149; H 2.190 1.234 3.088; O 0.103 -3.637 1.832; H 0.697 -4.123 2.424; H 0.624 -2.864 1.528"}, {"species": "[Sc(NO₃)(OH)(H₂O)₄]⁺", "spin": "singlet", "coordination_number": 7, "shape": "distorted pentagonal bipyramidal", "opposite_each_other": ["H₂O and H₂O", "H₂O and O of NO₃", "H₂O and O of NO₃", "H₂O and OH"], "bonds_to_the_centre": [{"donor": "O of NO₃", "B3LYP-D4_lengths_Å": [2.294, 2.297], "ωB97M-V_bond_orders": [0.28, 0.28]}, {"donor": "OH", "B3LYP-D4_lengths_Å": [1.913], "ωB97M-V_bond_orders": [0.9]}, {"donor": "H₂O", "B3LYP-D4_lengths_Å": [2.205, 2.219, 2.224, 2.24], "ωB97M-V_bond_orders": [0.33, 0.32, 0.31, 0.28]}], "ωB97M-V_charges_e": {"Sc": 1.4, "NO₃": -0.65, "H₂O, on average": 0.18, "OH": -0.47}, "most_positive_proton": {"on": "O", "ωB97M-V_charge_e": 0.441, "B3LYP-D4_bond_length_Å": 0.971}, "ωB97M-V_levels_eV": {"highest filled": -11.101, "lowest empty": 0.404}, "ωB97M-V_dipole_D": 19.25, "ωB97M-V_SMD_solvation_energy_kJ_per_mol": -403.2, "CCSD_T1_diagnostic": 0.0164, "B3LYP-D4_zero_point_energy_kJ_per_mol": 327.2, "symmetry_number": 1, "searched": {"relaxations by the learned potential": 176, "constitutions ranked by DFT": 19, "forms that DFT began to relax": 9}, "other_forms": [{"form": "[Sc(NO₃)(OH)(H₂O)₅]⁺", "spin": "singlet", "shape": "dodecahedral", "donors": {"O of NO₃": 2, "H₂O": 5, "OH": 1}, "free_energy_above_it_with_no_outer_waters_kJ_per_mol": {"ωB97M-V": 15.1, "PBE0-D3(BJ)": 21.5, "r²SCAN-D4": 14.9, "LC-ωPBE-D3(BJ)": 22.7}}, {"form": "[Sc(NO₃)(OH)(H₂O)₃]⁺", "spin": "singlet", "shape": "octahedral", "donors": {"O of NO₃": 2, "OH": 1, "H₂O": 3}, "free_energy_above_it_with_no_outer_waters_kJ_per_mol": {"ωB97M-V": 20.4, "PBE0-D3(BJ)": 15.5, "r²SCAN-D4": 23.0, "LC-ωPBE-D3(BJ)": 14.4}}], "B3LYP-D4_harmonic_wavenumbers_cm⁻¹": "55 59 81 90 94 109 133 135 141 148 154 160 168 178 180 189 195 202 211 240 266 293 311 324 347 373 379 469 540 550 588 609 722 775 826 1101 1315 1545 1563 1568 1571 1580 3744 3751 3752 3759 3821 3827 3831 3838 3847", "B3LYP-D4_atoms_Å": "Sc 0.000 0.000 0.000; O -0.062 -1.617 -1.627; N 0.821 -2.351 -1.086; O 1.296 -1.897 -0.002; O 1.181 -3.406 -1.570; O 1.584 0.895 -1.307; O -1.396 -0.761 1.064; O 1.472 0.267 1.620; O -0.389 2.068 0.717; O -1.340 0.767 -1.594; H 1.370 1.339 -2.143; H -2.327 -0.987 0.940; H -1.810 0.142 -2.170; H 2.322 -0.202 1.632; H -1.299 2.292 0.973; H -1.978 1.464 -1.371; H 1.638 1.157 1.971; H -0.071 2.811 0.177; H 2.360 1.349 -0.942", "forms_compared_with_outer_waters": {"about": "Each is from its own search, and as DFT left it. Their free energies are by ωB97M-V and the learned potential's vibrations, and are unsure by about 10 kJ/mol. ", "forms": [{"form": "[Sc(NO₃)(OH)(H₂O)₄]⁺", "spin": "singlet", "shape": "pentagonal bipyramidal", "donors": {"O of NO₃": 2, "H₂O": 4, "OH": 1}, "free_energy_kJ_per_mol": 0}, {"form": "[Sc(NO₃)(OH)(H₂O)₅]⁺", "spin": "singlet", "shape": "capped trigonal prismatic", "donors": {"O of NO₃": 1, "H₂O": 5, "OH": 1}, "free_energy_kJ_per_mol": 13}]}, "its_clusters_with_outer_waters": [{"hydrogen_bonds_given_to_the_outer_waters": 7, "hydrogen_bonds_taken_from_them": 5, "ωB97M-V_charge_on_them_e": 0.31, "B3LYP-D4_bonds_to_the_centre_Å": {"O of NO₃": [2.3, 2.32], "OH": [2.002], "H₂O": [2.15, 2.156, 2.232, 2.261]}, "ωB97M-V_chemical_potential_less_that_with_no_outer_waters_kJ_per_mol": -16.6}], "the_first_cluster's_B3LYP-D4_atoms_Å": "Sc 0.000 0.000 0.000; O -0.361 -1.792 -1.395; N 0.324 -2.619 -0.716; O 0.850 -2.133 0.327; O 0.460 -3.780 -1.046; O 1.586 0.543 -1.347; O -1.397 -0.474 1.353; O 1.567 0.124 1.585; O -0.090 2.211 0.464; O -1.447 0.709 -1.433; H 1.403 1.093 -2.159; H -2.185 0.078 1.463; H -2.013 0.165 -2.047; H 1.191 -0.235 2.434; H -0.784 2.441 1.104; H -1.375 1.624 -1.785; H 1.922 1.025 1.775; H -0.272 2.757 -0.349; H 2.459 0.874 -1.007; O 4.034 2.542 -3.036; H 4.394 3.441 -3.005; H 4.090 2.209 -2.111; O 0.720 0.554 -5.521; H 0.109 0.937 -6.170; H 0.217 -0.190 -5.099; O 3.949 1.516 -0.440; H 3.562 2.064 0.278; H 4.209 0.672 -0.001; O -2.947 -0.798 -3.036; H -3.745 -0.394 -3.408; H -3.252 -1.586 -2.506; O 2.420 2.719 1.543; H 2.537 3.363 2.257; H 1.521 2.863 1.178; O -3.605 -2.962 -1.586; H -3.185 -2.947 -0.685; H -4.553 -3.074 -1.422; O 4.073 -0.935 0.814; H 4.628 -1.065 1.597; H 3.182 -0.717 1.166; O -2.363 -2.949 0.835; H -2.931 -3.210 1.574; H -2.028 -2.041 1.066; O -0.604 3.238 -1.947; H 0.128 3.007 -2.577; H -0.975 4.087 -2.228; O 1.345 2.178 -3.445; H 1.152 1.641 -4.257; H 2.309 2.393 -3.440; O 0.095 -0.972 3.549; H -0.135 -0.404 4.300; H -0.610 -0.811 2.867; O -0.597 -1.514 -4.312; H -1.496 -1.242 -4.016; H -0.165 -1.746 -3.471"}], "run_times": ["a search by a learned potential (OrbMol-v2, with a cheap continuum), with single points and forces by B3LYP-D4 in C-PCM water in PySCF, 2 runs (25 to 26 atoms): 651 to 685 s each on 8 vCPUs (AMD EPYC).", "relaxation of the likeliest forms by B3LYP-D4 in C-PCM water, in PySCF, 2 runs (25 to 26 atoms): 795 to 937 s each on 8 vCPUs (AMD EPYC, Intel Xeon).", "a search by a learned potential (OrbMol-v2, with a cheap continuum), with single points by B3LYP-D4 in C-PCM water in PySCF (3 atoms): 18 s on 8 vCPUs (AMD EPYC).", "relaxation of the likeliest forms by B3LYP-D4 in C-PCM water, in PySCF (3 atoms): 17 s on 4 vCPUs (AMD EPYC).", "vibrations by B3LYP-D4 in C-PCM water, in PySCF (3 atoms): 5 s on 4 vCPUs (AMD EPYC).", "def2-TZVPD single points in PySCF, in four functionals in SMD water, and in ωB97M-V also in C-PCM and a vacuum, 9 runs (3 to 26 atoms): 11 to 1,469 s each on 4 vCPUs (AMD EPYC).", "vibrations by B3LYP-D4 in C-PCM water, in PySCF, 6 runs (16 to 26 atoms): 144 to 1,078 s each on 16 vCPUs (AMD EPYC, Intel Xeon).", "a search of outer waters by a learned potential (OrbMol-v2, with a cheap continuum), 5 runs (55 to 62 atoms): 762 to 1,998 s each on 32 vCPUs (AMD EPYC, Intel Xeon).", "relaxation with outer waters by B3LYP-D4 in C-PCM water, in PySCF, 4 runs (55 to 59 atoms): 903 to 1,774 s each on 16 vCPUs (AMD EPYC, Intel Xeon).", "def2-TZVPD single points in PySCF, in three functionals in SMD water, 4 runs (55 to 59 atoms): 788 to 1,345 s each on 32 vCPUs (AMD EPYC).", "relaxation with outer waters by B3LYP-D4 in C-PCM water, in PySCF (62 atoms): 6,522 s on 32 vCPUs (Intel Xeon).", "vibrations with outer waters by B3LYP-D4 in C-PCM water, in PySCF, 5 runs (55 to 56 atoms): 1,605 to 6,257 s each on 32 vCPUs (AMD EPYC, Intel Xeon)."]}